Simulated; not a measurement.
{"formula": "La2AuIn3", "space_group": "Pmm2", "property": "orbital make-up of the electronic states", "method": {"name": "r²SCAN, with Löwdin's projections of the states", "program": "our DFT code", "known_error": "In our tests on 61 crystals, our DFT code and VASP agreed within 0.05 eV on a centre and 1 point on a share nine times in ten, but another choice of orbitals often changes a share by 10 to 60% of itself, and typically moves a centre by 0.1 eV, or by 0.3 for an early metal's d and 0.7 for a metal's p."}, "notes": ["Our DFT code projects the states on free atoms' orbitals, made orthogonal by Löwdin's method, and our own script averages over energy, so counts and shares are approximate.", "A shell's centre is the mean energy of the middle 80% of its filled states, over all its element's atoms, and its marks are the means around their 10% and 90% points. Its count includes its share of the bonds, so a formally empty shell has one too.", "Energies are from the Fermi level, and states are counted down to −12 eV, or −17 for La 5d, In 5s and In 5p. A shell may have gaps between its marks, so its centre is a mean and needn't be a level. Weight in a distant band can pull a mark far out, and the centre too.", "Densities of states are of both spins, and are converged to about 5%, except beside narrow peaks and in dips. Those at the Fermi level are averaged over about 0.1 eV, so beside a steep edge they take in its tail.", "The rest of the states lies in shells that aren't named, such as most elements' outer s, or in no orbital, as between the atoms. Most metals' empty p shells aren't projected on, so their neighbours' counts and shares take in part of that weight.", "The d shell of La is wide enough to take in part of the neighbours' states, so its weight in the filled states and at the Fermi level can be too high.", "The f shell of La is empty in the free atom, so its count is mixed in from other states, and its weight in the filled states and at the Fermi level depends much on the projection.", "These states are calculated without spin–orbit coupling, which would split Au 5d and In 5p."], "caution": "The crystal's structure or ground state is in some doubt; see the notes after the results.", "values": {"filled_shells": {"La 5d": {"electrons_per_atom": 2.1, "centre_eV": -2.11, "lower_mark_eV": -6.0, "upper_mark_eV": -0.2}, "La 4f": {"electrons_per_atom": 0.1, "centre_eV": -1.48, "lower_mark_eV": -4.7, "upper_mark_eV": -0.2}, "Au 5d": {"electrons_per_atom": 9.6, "centre_eV": -4.8, "lower_mark_eV": -5.5, "upper_mark_eV": -4.0}, "In 5s": {"electrons_per_atom": 1.1, "centre_eV": -5.9, "lower_mark_eV": -7.6, "upper_mark_eV": -2.6}, "In 5p": {"electrons_per_atom": 2.1, "centre_eV": -2.27, "lower_mark_eV": -5.8, "upper_mark_eV": -0.5}}, "states_at_the_fermi_level_per_eV_per_atom": 0.63, "mean_states_per_eV_per_atom_in_ranges_from_the_fermi_level": {"−1.5 to 0 eV": 0.61, "−0.3 to 0 eV": 0.56, "0 to 0.3 eV": 0.62, "0 to 1.5 eV": 0.67}, "shares_at_the_fermi_level_percent": {"La 5d": 56, "In 5p": 27, "La 4f": 5, "Au 5d": 2, "In 5s": 2, "the rest": 8}, "states_at_the_fermi_level_per_eV_per_atom_of_its_element": {"La 5d": 1.05, "La 4f": 0.096, "Au 5d": 0.083, "In 5s": 0.023, "In 5p": 0.34}}, "structure": {"cell": {"a": 3.932, "b": 4.902, "c": 8.506}, "sites": [["La", "1a", 0, 0, 0], ["La", "1b", 0, 0.5, 0.4787], ["Au", "1c", 0.5, 0, 0.3192], ["In", "1c", 0.5, 0, 0.6472], ["In", "1d", 0.5, 0.5, 0.1603], ["In", "1d", 0.5, 0.5, 0.8218]], "relaxed_in": "r²SCAN", "starting_structure": "a calculated one from the Alexandria database"}, "ground_state": {"method": "r²SCAN", "program": "our DFT code", "energy_above_hull_meV_per_atom": 25, "magnetic_order": "ferromagnetic", "kind_of_order_is_decided_in_this_method": false}, "notes_on_the_results": {"notes": ["Within 1.5 eV of the Fermi level the density of states, per eV and atom and averaged over about 0.1 eV, is highest (1.54) at the upper end of that range. Within 1.5 eV of the Fermi level it is lowest (0.51) at +0.45 eV.", "The remaining notes are on the crystal's structure and ground state.", "The magnetic order is undecided, since a rougher run with opposed spins, which are slight within the atomic spheres, ended near or below parallel spins and wasn't followed up. DFT often gives a metal weak moments that the real one lacks, so this one's may not be real."]}, "run_times": {"this_property": ["Our DFT code, r²SCAN single point with density of states (6 atoms, 252 k-points, 1,904-point k-mesh for the density of states, spin-polarised): 73 s on 16 vCPUs (AMD EPYC)."]}}